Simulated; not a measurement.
{"formula": "Li2ZrF6", "space_group": "P-31m", "property": "band gap under pressure", "method": {"name": "r²SCAN, from cells of slightly less and more volume with the shape and atoms relaxed, at 0 K", "program": "dft", "known_error": "In our tests of r²SCAN on nine mostly stiff crystals without moments, the gap's dE/d ln V was on average 1.0 eV from the measured one and its dE/dP 7 meV per GPa, though a soft crystal's error per GPa can be many times that."}, "notes": ["The remaining notes are on the crystal's structure and ground state.", "The gap of a halide in r²SCAN is typically 25 to 35% too narrow, by our tests."], "caution": "Some of these results are doubtful; see the notes after them.", "structure": {"cell": {"a": 4.951, "c": 4.642}, "sites": [["Li", "2c", "1/3", "2/3", 0], ["Zr", "1b", 0, 0, 0.5], ["F", "6k", 0.3304, 0, 0.2431]], "relaxed_in": "r²SCAN", "starting_structure": "a measured one from the Crystallography Open Database"}, "values": {"gap_slope_with_pressure_meV_per_GPa": 12.3, "gap_slope_with_log_volume_eV": -0.81, "least_direct_gap_slope_with_log_volume_eV": -0.79, "hydrostatic_bulk_modulus_GPa": 65.4}, "ground_state": {"method": "r²SCAN", "program": "dft", "energy_above_hull_meV_per_atom": 0, "band_gap_eV": 7.5, "magnetic_order": "none"}, "notes_on_the_results": {"notes": ["With 2% less and more volume (steps of 0.02 in ln V), and the shape and atoms relaxed, the pressure changes by +1.38 and −1.23 GPa, which is a bulk modulus of 65.4 GPa. Each 1% of volume changes a by 0.39% and c by 0.22%.", "The r²SCAN gap changes by +17 meV when squeezed and by −15 meV when stretched, so dE/d ln V is −0.81 eV and dE/dP is 12.3 meV per GPa.", "The least direct gap changes by +16 meV when squeezed and by −15 meV when stretched, so its dE/d ln V is −0.79 eV and its dE/dP is 12.1 meV per GPa.", "A slope of under 1 eV in the volume is within the method's error, so even its sign is unsure."]}, "run_times": {"this_property": ["r²SCAN relaxation in a fixed cell, 5 runs (9 atoms, 8×8×8 k-mesh): from 6 s (1 step) to 9 s (3 steps) on 16 vCPUs (AMD EPYC), summing to 35 s.", "r²SCAN single point with band energies, 3 runs (9 atoms, bands at 49 k-points): from 7 s (5×5×5 k-mesh) to 7 s (96 k-points) on 4 vCPUs (AMD EPYC), summing to 21 s.", "Together these used 11 vCPU-minutes."]}}